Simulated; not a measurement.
{"material": "R-3c GaF₃(10-14) on Fm-3m HfO₂(110)", "family": "junctions of semiconductors and insulators", "design": {"substrate": "HfO2 Fm-3m", "film": "GaF3", "fit": 1}, "method": "One abrupt interface between two stoichiometric slabs in vacuum, at 0 K, with the film strained to the substrate. Indices are on the axes of each space group's standard setting. Each crystal was relaxed beforehand in r²SCAN+rVV10 in VASP. The learned potential PET-MAD ranked its faces and endings, and with D3 chose the arrangement, and but for magnetic metals and some other magnets set the film's thinning and inner displacements and each slab's far face, which DFT holds as they are. r²SCAN+rVV10 in our DFT code (PAW, 480 eV, dipole correction) relaxed up to 6 Å on each side of the interface, and the same atoms of each slab alone, for up to three pairs of endings. The values are those of the pair with the highest work of separation less the cost of its two cuts, which is the potential's less what the bare slabs gain in DFT. Band edges are those of the unstrained bulk crystals in HSE06, plus any spin–orbit shift from r²SCAN in VASP, lined up by the atoms' potentials in each slab's middle, and followed to the interface along any field there.", "check_against_measurements": {"summary": "The valence offsets were compared with published measurements on 103 pairs, whatever face was measured, and the conduction offsets on 40, many of them derived from measured gaps. They were 0.91 and 0.93 eV off (root mean square). Half of the valence offsets were within 0.38 eV, but 19 missed by over 1 eV, and the worst by 3.9 eV. Sorted afterwards, those with a face that is said to be made neutral by a partly filled plane, or with a warning of a field, did no better than predicting no change, and those with a gap of over 6 eV were about 1.2 eV off. The work and the dipole are unchecked. About a fifth of the library was added after this comparison: most of its magnets, ordered alloys and semimetals, every crystal of over 24 atoms, and those with Pr, Nd or a noble gas.", "properties": {"valence offset": {"bar": "missed, with a mean error in a change of 0.92 eV, against a bar of 0.35 and 1.76 for predicting no change", "least_change_taken_as_resolved": "0.95 eV"}, "conduction offset": {"bar": "missed, with a mean error in a change of 0.70 eV, against a bar of 0.35 and 1.42 for predicting no change", "least_change_taken_as_resolved": "0.95 eV"}}}, "known_limit": "Our DFT code often warns that a k-mesh, which is shifted off Γ, lacks the crystal's symmetry. For 107 bulk crystals with that warning, the HSE06 gaps were within 0.1 eV of VASP's. Its effect on the slabs is untested.", "warnings": ["Nothing tests how far the two crystals would react in time, or whether this interface could be grown. Other faces, endings or oxygen contents can give very different values."], "caution": "Some of these results are doubtful; see the notes after them.", "substrate": {"formula": "HfO2", "space_group": "Fm-3m", "lattice_lengths_A": [5.038, 5.038, 5.038], "face": "(110)", "cells_in_the_ending": 1, "outer_planes_before_relaxing": "HfO₂, HfO₂ at 1.8 Å", "on_the_relaxed_bare_face": "each element's outermost atom lies at a depth of 0.0 Å for O and 0.3 Å for Hf", "hse06_gap_eV": 5.43, "r2scan_rvv10_gap_without_spin_orbit_coupling_eV": 4.29, "spin_orbit_coupling_included": true, "bare_ionisation_energy_eV": 6.61, "bare_electron_affinity_eV": 1.18}, "film": {"formula": "GaF3", "space_group": "R-3c", "lattice_lengths_A": [4.829, 4.829, 13.186], "face": "(10-14)", "cells_in_the_ending": 1, "outer_planes_before_relaxing": "F₂, Ga₂F₂ at 0.9 Å, F₂ at 1.9 Å, F₂ at 2.6 Å", "on_the_relaxed_bare_face": "each element's outermost atom lies at a depth of 0.0 Å for F and 1.6 Å for Ga", "note": "The lattice lengths are the unstrained crystal's, and the bare levels the strained film's.", "hse06_gap_eV": 7.76, "r2scan_rvv10_gap_without_spin_orbit_coupling_eV": 6.19, "spin_orbit_coupling_included": true, "bare_ionisation_energy_eV": 13.92, "bare_electron_affinity_eV": 6.16}, "fit": "1 cell of GaF₃(10-14) on 2 of HfO₂(110), with [1-210] along [001], in 35.9 Å² and 122 atoms; the film is strained by +4.3% and +0.3% in the plane and −1.3% along its normal", "values": {"valence_offset_eV": -3.11, "conduction_offset_eV": -0.78, "work_of_separation_J_per_m2": 2.33, "shortest_distance_across_A": 1.89, "interface_dipole_eV": 4.19, "alignment": "staggered (type II), with the lower conduction edge in GaF₃ and the higher valence edge in HfO₂"}, "standard_errors": {}, "definitions": {"valence_offset_eV": "The film's valence edge less the substrate's.", "conduction_offset_eV": "The film's conduction edge less the substrate's.", "work_of_separation_J_per_m2": "The energy to part the interface into two relaxed slabs, with the film still strained.", "shortest_distance_across_A": "The shortest distance between an atom of the substrate and one of the film.", "interface_dipole_eV": "How far joining raises the film's levels against the substrate's, from where a common vacuum level puts them."}, "search": ["the learned potential PET-MAD, with D3's dispersion, relaxed 32 placings, and has a work of separation of 2.25 J/m² for this one", "HfO₂ ends, before relaxing and in one cell of its face, in HfO₂, HfO₂ at 1.8 Å", "GaF₃ ends, before relaxing and in one cell of its face, in F₂, Ga₂F₂ at 0.9 Å, F₂ at 1.9 Å, F₂ at 2.6 Å"], "other_endings": [], "bonding": "shortest distance across 1.89 Å (Ga–O, the film's atom first); contacts within 1.17 times their covalent radii and 0.7 Å of both atoms' shortest: Ga–O 5.6 per nm² at 1.89 Å, F–Hf 5.6 per nm² at 2.02 Å", "structure": {"cell_A": [[0.0, 5.038, 0.0], [-7.125, 0.0, 0.0], [0.0, 0.0, 50.4]], "symbols": "Hf O O Hf O O Hf O O Hf O O Hf O O Hf O O Hf O O Hf O O Hf O O Hf O O Hf O O Hf O O Hf O O Hf O O Hf O O Hf O O Hf O O Hf O O Hf O O Hf O O Hf O O Hf O O F F Ga Ga F F F F F F Ga Ga F F F F F F Ga Ga F F F F F F Ga Ga F F F F F F Ga Ga F F F F F F Ga Ga F F F F F F Ga Ga F F F F", "substrate_atoms": 66, "positions_from_the_learned_potential_A": [[-7.12, 5.03, 7.0], [-1.78, 1.21, 6.75], [-1.78, 3.82, 6.75], [-1.78, 2.52, 8.4], [-7.12, 3.76, 8.57], [-3.56, 1.26, 8.57], [-3.56, 0.0, 10.42], [-1.78, 1.26, 10.35], [-1.78, 3.78, 10.35], [-1.78, 2.52, 12.14], [-3.56, 3.78, 12.14], [-0.0, 1.26, 12.14], [-3.56, 0.0, 13.92], [-1.78, 1.26, 13.92], [-1.78, 3.78, 13.92], [-1.78, 2.52, 15.7], [-3.56, 3.78, 15.7], [-3.56, 1.26, 15.7], [-3.56, 0.0, 17.48], [-1.78, 1.26, 17.48], [-1.78, 3.78, 17.48], [-1.78, 2.52, 19.26], [-3.56, 3.78, 19.26], [-3.56, 1.26, 19.26], [-3.61, 5.02, 21.05], [-1.72, 1.28, 20.95], [-1.88, 3.79, 21.17], [-1.82, 2.59, 22.91], [-3.82, 3.8, 23.01], [-3.39, 1.28, 22.73], [-3.48, 0.16, 24.57], [-2.22, 1.69, 25.0], [-1.73, 4.15, 24.25], [-3.56, 5.03, 7.0], [-5.34, 1.21, 6.75], [-5.34, 3.82, 6.75], [-5.34, 2.52, 8.4], [-3.56, 3.76, 8.57], [-7.12, 1.26, 8.57], [-0.0, 0.0, 10.42], [-5.34, 1.26, 10.35], [-5.34, 3.78, 10.35], [-5.34, 2.52, 12.14], [0.0, 3.78, 12.14], [-3.56, 1.26, 12.14], [0.0, 0.0, 13.92], [-5.34, 1.26, 13.92], [-5.34, 3.78, 13.92], [-5.34, 2.52, 15.7], [0.0, 3.78, 15.7], [0.0, 1.26, 15.7], [0.0, 0.0, 17.48], [-5.34, 1.26, 17.48], [-5.34, 3.78, 17.48], [-5.34, 2.52, 19.26], [0.0, 3.78, 19.26], [0.0, 1.26, 19.26], [-0.05, 0.02, 21.05], [-5.44, 1.23, 21.17], [-5.27, 3.74, 20.96], [-5.38, 2.46, 22.9], [-6.95, 3.77, 22.73], [-0.26, 1.25, 23.01], [-7.04, 4.89, 24.57], [-5.3, 0.9, 24.25], [-5.78, 3.35, 25.0], [-4.31, 3.15, 43.57], [-0.76, 2.07, 43.65], [-0.97, 2.52, 42.0], [-4.53, 2.53, 41.99], [-6.31, 3.14, 41.8], [-2.75, 1.91, 41.83], [-5.03, 0.92, 41.18], [-1.48, 4.13, 41.18], [-0.6, 1.48, 40.48], [-4.16, 3.56, 40.46], [-4.75, 0.03, 39.51], [-1.19, 5.02, 39.51], [-2.96, 0.62, 39.47], [-6.52, 4.43, 39.46], [-1.71, 3.45, 38.6], [-5.28, 1.6, 38.6], [-4.44, 4.09, 37.91], [-0.88, 0.96, 37.91], [-1.42, 2.52, 36.97], [-4.98, 2.52, 36.98], [-6.76, 3.14, 36.99], [-3.21, 1.91, 36.98], [-5.53, 0.96, 36.04], [-1.95, 4.08, 36.03], [-1.14, 1.58, 35.35], [-4.71, 3.48, 35.36], [-5.25, 5.04, 34.42], [-1.69, 0.0, 34.42], [-3.46, 0.62, 34.44], [-7.04, 4.43, 34.43], [-2.24, 3.47, 33.48], [-5.78, 1.56, 33.48], [-4.97, 4.09, 32.8], [-1.41, 0.96, 32.8], [-1.95, 2.52, 31.87], [-5.52, 2.52, 31.87], [-0.17, 3.14, 31.88], [-3.74, 1.91, 31.88], [-6.04, 0.98, 30.91], [-2.47, 4.07, 30.91], [-1.67, 1.53, 30.26], [-5.23, 3.51, 30.26], [-5.74, 0.04, 29.32], [-2.17, 5.0, 29.32], [-3.94, 0.58, 29.27], [-0.38, 4.46, 29.27], [-2.6, 3.35, 28.41], [-6.16, 1.69, 28.41], [-5.47, 4.12, 27.68], [-1.91, 0.92, 27.68], [-2.37, 2.48, 26.72], [-5.93, 2.57, 26.72], [-0.66, 3.36, 26.66], [-4.22, 1.69, 26.66], [-6.93, 0.99, 26.23], [-3.36, 4.05, 26.23]], "relaxed_positions_A": [[-7.12, 5.03, 7.0], [-1.78, 1.21, 6.75], [-1.78, 3.82, 6.75], [-1.78, 2.52, 8.4], [-7.12, 3.76, 8.57], [-3.56, 1.26, 8.57], [-3.56, 0.0, 10.42], [-1.78, 1.26, 10.35], [-1.78, 3.78, 10.35], [-1.78, 2.52, 12.14], [-3.56, 3.78, 12.14], [0.0, 1.26, 12.14], [-3.56, 0.0, 13.92], [-1.78, 1.26, 13.92], [-1.78, 3.78, 13.92], [-1.78, 2.52, 15.7], [-3.56, 3.78, 15.7], [-3.56, 1.26, 15.7], [-3.56, 0.0, 17.48], [-1.78, 1.26, 17.48], [-1.78, 3.78, 17.48], [-1.78, 2.52, 19.26], [-3.56, 3.78, 19.26], [-3.56, 1.26, 19.26], [-3.61, 5.02, 21.04], [-1.71, 1.29, 20.96], [-1.87, 3.8, 21.17], [-1.82, 2.59, 22.9], [-3.82, 3.79, 23.01], [-3.38, 1.28, 22.73], [-3.48, 0.15, 24.55], [-2.22, 1.69, 25.0], [-1.72, 4.15, 24.26], [-3.56, 5.03, 7.0], [-5.34, 1.21, 6.75], [-5.34, 3.82, 6.75], [-5.34, 2.52, 8.4], [-3.56, 3.76, 8.57], [-7.12, 1.26, 8.57], [-0.0, 0.0, 10.42], [-5.34, 1.26, 10.35], [-5.34, 3.78, 10.35], [-5.34, 2.52, 12.14], [0.0, 3.78, 12.14], [-3.56, 1.26, 12.14], [0.0, 0.0, 13.92], [-5.34, 1.26, 13.92], [-5.34, 3.78, 13.92], [-5.34, 2.52, 15.7], [0.0, 3.78, 15.7], [0.0, 1.26, 15.7], [0.0, 0.0, 17.48], [-5.34, 1.26, 17.48], [-5.34, 3.78, 17.48], [-5.34, 2.52, 19.26], [0.0, 3.78, 19.26], [0.0, 1.26, 19.26], [-0.05, 0.02, 21.04], [-5.43, 1.22, 21.18], [-5.27, 3.73, 20.96], [-5.38, 2.45, 22.9], [-6.94, 3.77, 22.73], [-0.25, 1.25, 23.01], [-7.04, 4.9, 24.55], [-5.29, 0.89, 24.26], [-5.79, 3.35, 25.0], [-4.32, 3.15, 43.55], [-0.77, 2.07, 43.63], [-0.98, 2.52, 41.98], [-4.54, 2.53, 41.97], [-6.32, 3.14, 41.77], [-2.75, 1.91, 41.81], [-5.04, 0.92, 41.16], [-1.49, 4.13, 41.16], [-0.61, 1.48, 40.46], [-4.17, 3.56, 40.44], [-4.76, 0.03, 39.48], [-1.2, 5.02, 39.49], [-2.97, 0.62, 39.45], [-6.53, 4.43, 39.44], [-1.72, 3.45, 38.58], [-5.28, 1.6, 38.58], [-4.44, 4.09, 37.88], [-0.89, 0.96, 37.89], [-1.43, 2.52, 36.95], [-4.99, 2.52, 36.95], [-6.77, 3.14, 36.97], [-3.22, 1.91, 36.96], [-5.54, 0.96, 36.01], [-1.96, 4.08, 36.01], [-1.15, 1.58, 35.33], [-4.72, 3.48, 35.34], [-5.26, 5.04, 34.4], [-1.69, 0.0, 34.4], [-3.47, 0.62, 34.41], [-7.04, 4.43, 34.41], [-2.24, 3.47, 33.46], [-5.78, 1.56, 33.46], [-4.98, 4.09, 32.78], [-1.42, 0.96, 32.78], [-1.96, 2.52, 31.85], [-5.52, 2.52, 31.85], [-0.17, 3.14, 31.86], [-3.75, 1.91, 31.85], [-6.04, 0.97, 30.91], [-2.48, 4.07, 30.91], [-1.67, 1.53, 30.26], [-5.23, 3.51, 30.25], [-5.74, 0.05, 29.3], [-2.18, 5.0, 29.3], [-3.95, 0.58, 29.28], [-0.39, 4.47, 29.28], [-2.62, 3.36, 28.41], [-6.18, 1.68, 28.41], [-5.48, 4.12, 27.68], [-1.92, 0.92, 27.69], [-2.39, 2.48, 26.71], [-5.95, 2.57, 26.71], [-0.68, 3.34, 26.68], [-4.24, 1.7, 26.68], [-6.93, 0.98, 26.23], [-3.37, 4.06, 26.23]], "largest_force_eV_per_A": 0.055}, "notes_on_the_results": {"warnings": ["Alone, the slab of GaF₃ has rearranged, moving an atom of F by 1.2 Å. Its bare levels are that slab's, and the work is measured against it.", "The calculated cell of GaF₃ differs in shape from its measured one by over 5%, so the fit and the strains may not be the real crystal's."]}, "run_times": ["structure search with the learned potential PET-MAD and D3 (122 atoms): 476 s on 16 vCPUs (AMD EPYC).", "r²SCAN+rVV10 potentials and edges of a bulk crystal in our DFT code, 2 runs (3 to 8 atoms): 7 s each on 16 vCPUs (AMD EPYC, Intel Xeon).", "HSE06 band edges of a bulk crystal in our DFT code, 2 runs (3 to 8 atoms): 8 to 15 s each on 16 vCPUs (Intel Xeon).", "r²SCAN+rVV10 relaxation of a slab in our DFT code, 3 runs (56 to 122 atoms): 50 to 684 s each on 16 vCPUs (Intel Xeon).", "r²SCAN+rVV10 single point of a slab in our DFT code, 3 runs (56 to 122 atoms): 76 to 219 s each on 16 vCPUs (Intel Xeon)."]}